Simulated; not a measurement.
{"material": "amorphous Si₈₁Al₁₂B₇ oxide", "nominal_atomic_percent": {"Al": 4.13, "B": 2.41, "O": 65.58, "Si": 27.88}, "how_its_cells_were_made": "The learned potential PET-MAD-S 1.6 cooled 6 melts of about 99 atoms (starting temperature 4300 to 4500 K) at 120 K/ps, with its pressure corrected to DFT's, to 45% of their starting temperature, and then to 300 K in a few ps. VASP, in r²SCAN+rVV10 without spin, then relaxed each glass's atoms and volume at 0 K. Springs kept the hot anions from pairing. So fast a quench leaves more disorder than a real glass has, and the composition may really crystallise or unmix.", "cell": "Number 6 of 6. One cell's values scatter about the glass's.", "atoms_in_the_cell": {"Al": 4, "B": 2, "O": 65, "Si": 28}, "structure": {"method": "A learned potential's quench, last relaxed in r²SCAN+rVV10 by our DFT code.", "cubic_cell_side_angstrom": 11.385, "positions_angstrom": {"Al": [[2.13, 8.77, 0.45], [5.09, 0.62, 5.92], [0.15, 11.36, 8.44], [3.22, 3.02, 5.02]], "B": [[10.36, 0.45, 5.94], [4.09, 2.39, 7.75]], "O": [[10.59, 3.51, 0.37], [0.31, 3.32, 6.99], [9.8, 6.94, 3.38], [8.86, 1.19, 10.74], [10.66, 8.4, 6.39], [3.1, 2.31, 8.66], [0.11, 4.59, 9.44], [3.85, 9.06, 0.6], [4.23, 3.19, 3.67], [9.85, 2.7, 8.78], [5.87, 8.42, 7.9], [2.73, 7.05, 1.17], [5.9, 9.87, 2.61], [0.52, 0.2, 3.19], [3.47, 9.3, 3.5], [3.01, 0.94, 11.02], [4.61, 2.34, 1.19], [7.58, 1.58, 8.47], [8.56, 8.72, 4.86], [0.25, 0.59, 6.65], [1.45, 5.49, 3.07], [0.99, 5.36, 0.49], [3.83, 11.3, 1.9], [8.99, 2.0, 1.81], [7.59, 6.48, 7.06], [9.33, 4.5, 2.57], [4.91, 10.87, 7.21], [0.91, 9.88, 8.33], [10.28, 11.18, 1.16], [2.49, 4.51, 5.39], [7.51, 7.34, 9.55], [11.27, 2.81, 2.82], [9.57, 10.79, 5.94], [3.13, 6.88, 4.45], [9.77, 5.06, 7.56], [3.38, 4.6, 1.55], [8.38, 8.93, 7.51], [1.48, 2.13, 4.73], [4.31, 8.69, 5.92], [3.41, 9.04, 8.42], [5.22, 7.03, 2.07], [7.31, 6.33, 0.63], [2.2, 1.9, 2.07], [6.53, 1.56, 6.06], [6.76, 8.91, 0.19], [7.66, 11.17, 1.22], [5.1, 7.02, 10.88], [1.75, 3.15, 10.81], [5.33, 2.79, 8.07], [8.23, 8.78, 2.24], [9.83, 0.09, 8.59], [7.52, 3.84, 7.02], [1.7, 8.83, 5.44], [1.41, 7.46, 7.72], [3.82, 2.02, 6.38], [4.66, 0.1, 4.36], [8.89, 5.11, 5.14], [10.24, 1.67, 5.29], [1.67, 8.28, 10.27], [7.36, 6.1, 3.3], [5.93, 4.44, 1.97], [0.7, 6.41, 5.42], [1.03, 9.66, 1.39], [0.92, 1.14, 9.4], [10.54, 9.45, 3.23]], "Si": [[0.3, 2.13, 5.94], [6.71, 7.4, 10.94], [3.16, 8.45, 4.83], [0.76, 7.79, 6.28], [7.11, 9.7, 1.56], [4.32, 7.56, 0.83], [8.95, 0.68, 0.87], [4.54, 3.64, 2.16], [9.02, 1.35, 9.15], [1.95, 5.79, 4.61], [2.21, 1.86, 9.94], [7.33, 7.79, 7.99], [2.12, 5.57, 1.61], [3.43, 1.25, 1.17], [1.0, 1.71, 3.1], [11.29, 10.43, 2.19], [8.41, 5.13, 6.69], [4.61, 9.3, 7.39], [0.48, 4.14, 10.95], [1.86, 8.67, 8.74], [9.29, 9.19, 6.22], [8.87, 5.63, 3.62], [9.27, 8.47, 3.42], [10.02, 3.24, 1.87], [10.7, 3.92, 8.21], [6.46, 5.96, 1.98], [4.5, 10.5, 3.12], [6.79, 2.44, 7.36]]}}, "density": {"method": "The volume that VASP's r²SCAN+rVV10 gave after the learned potential's quench.", "known_error": "It was 4% from the measured density (root mean square) in 45 oxide glasses and dense films.", "g_per_cm3": 2.2}, "thermal_conductivity": {"method": "Calculated by the harmonic theory of Allen and Feldman, in r²SCAN+rVV10 without spin, by our plane-wave PAW DFT code. That relaxed the cell's atoms again at its volume, to 0.003 eV/Å, and found its force constants by perturbation theory, at 500 eV and Γ. They were interpolated to 4×4×4 wavevectors, with the long-ranged forces of the Born charges. A mode's diffusivity sums its couplings to the others by the heat flux, and we gave that sum's delta function a Gaussian's standard deviation of 1.5 meV, which is four spacings of the lower half of the modes. The modes have Bose–Einstein statistics, and the structure is frozen at every temperature. Anharmonicity, the long free paths of sound waves, any electrons' heat and a film's interfaces are left out.", "known_error": "It usually reads low, and it failed its check on films. For about 55 bulk oxide glasses at room temperature, it gave a median 0.8 of the measured value, and 0.65 to 1.1 for eight in ten. About a quarter of those were measured as diffusivities, which we multiplied by our own heat capacities. For 19 oxide and nitride films the median was 0.8 too, but that range was 0.5 to 1.6, and it predicted the changes between one laboratory's films no better than assuming none. In–Zn and In–Ga–Zn oxides read 0.45 to 0.75, and no oxide of Hf or Zr could be checked. Other temperatures are nearly unchecked, and the cold values can be much lower still, as Si₃N₄'s was at 100 K.", "at_300_k_w_per_m_k": 0.961, "along_x_y_and_z_at_300_k_w_per_m_k": [0.922, 0.963, 0.998], "by_temperature_w_per_m_k": {"100 K": 0.486, "150 K": 0.671, "200 K": 0.799, "250 K": 0.891, "300 K": 0.961, "400 K": 1.06, "500 K": 1.12, "600 K": 1.16}}, "dielectric_response": {"method": "Perturbation theory in r²SCAN+rVV10 by our DFT code, on a shifted 2×2×2 mesh, with the ions' part from the harmonic modes at Γ. One soft mode can dominate that part in a cell.", "known_error": "These weren't themselves checked against measurements. In 356 oxide cells both constants were a median 2% above those of a method in VASP, whose static constant erred by about 25% against measured oxides. That one was 1.6 to 1.8 times too high for five of nine films with much La or Zr, and only 0.4 to 0.6 of the four highest measured constants, those of Nb₂O₅, SrTa₂O₆, LaLuO₃ and a bismuth borate.", "electronic_dielectric_constant": 2.15, "static_dielectric_constant": 3.92, "mean_born_charges_e": {"Al": 2.61, "B": 2.15, "O": -1.61, "Si": 3.22}}, "run_times": ["r²SCAN+rVV10 relaxation, perturbation theory with a field and Allen–Feldman sums in our DFT code (99 atoms): 508 s on 16 vCPUs (AMD EPYC)."]}